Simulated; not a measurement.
{"formula": "KCuZrSe3", "space_group": "Cmcm", "property": "dielectric response", "method": {"name": "r²SCAN perturbation theory, at 0 K", "program": "dft", "known_error": "In our tests against measurements, in r²SCAN, electronic permittivities over 5, in transition metals' compounds, were typically 16% too high (12 crystals), and static ones over 40 were from 6 to 130% too high, the largest worst (8, mostly measured at room temperature)."}, "notes": ["In our tests on crystals that have gaps under 1.5 eV and no Pb or Bi, the electronic permittivity was up to 40% off.", "Our six compounds of Cu had electronic permittivities 15 to 38% too high.", "The indices and the reflectance, at normal incidence, hold well below the gap and above the vibrations, and the polarisability is by Clausius and Mossotti's relation. A single permittivity is a mean over directions, and the single index and the reflectance follow from the mean electronic permittivity. The principal indices are listed lowest first, and the birefringence is their spread.", "Tensors have x along a and y in the plane of a and b, and a Born tensor is that of the atom at its site's listed position, with a row for each direction of the field. An element's sites are numbered in the structure's order.", "The listed frequencies are harmonic, at Γ and transverse, with each degenerate set given once. Stability away from Γ wasn't calculated.", "The remaining notes are on the crystal's structure and ground state.", "r²SCAN puts Cu's and Ag's filled d levels too high, so such a compound's gap is typically 0.6 to 1.1 eV too narrow, and can close."], "caution": "Some of these results are doubtful; see the notes after them.", "values": {"static_permittivity": 73.4, "electronic_permittivity": 8.79, "ionic_permittivity": 64.6, "refractive_index": 2.96, "principal_refractive_indices": [2.208, 3.198, 3.356], "birefringence": 1.148, "reflectance_below_the_gap": 0.246, "electronic_polarisability_Å3_per_formula_unit": 25.2, "static_permittivity_tensor": [[72.4, 0, 0], [0, 8.11, 0], [0, 0, 140]], "electronic_permittivity_tensor": [[11.3, 0, 0], [0, 4.88, 0], [0, 0, 10.2]], "born_charges_e": [{"site": "K", "mean": 1.37, "tensor": [[1.03, 0, 0], [0, 1.9, 0], [0, 0, 1.19]]}, {"site": "Cu", "mean": -0.03, "tensor": [[0.14, 0, 0], [0, 0.19, 0], [0, 0, -0.41]]}, {"site": "Zr", "mean": 6.12, "tensor": [[8.39, 0, 0], [0, 1.96, 0.24], [0, -0.56, 8.02]]}, {"site": "Se1", "mean": -2.39, "tensor": [[-1.18, 0, 0], [0, -0.92, 0], [0, 0, -5.06]]}, {"site": "Se2", "mean": -2.54, "tensor": [[-4.19, 0, 0], [0, -1.57, 0.15], [0, 0.18, -1.87]]}], "infrared_active_frequencies_cm-1": [36, 53, 58, 87, 94, 95, 109, 122, 145, 153, 175, 177, 194, 212, 223, 233], "permittivity_that_each_adds": [34.8, 7.01, 4.48, 9.23, 0.02, 0.92, 4.03, 0.85, 2.87, 0.0, 0.03, 0.12, 0.0, 0.0, 0.04, 0.18], "other_optical_frequencies_cm-1": [50, 61, 64, 87, 90, 93, 97, 113, 135, 140, 158, 173, 175, 185, 193, 198, 211], "highest_polar_longitudinal_frequency_cm-1": 249}, "structure": {"cell": {"a": 3.898, "b": 14.682, "c": 10.206}, "sites": [["K", "4c", 0, 0.2519, 0.25], ["Cu", "4c", 0, 0.5328, 0.25], ["Zr", "4a", 0, 0, 0], ["Se", "4c", 0, 0.9328, 0.25], ["Se", "8f", 0, 0.3765, 0.5541]], "relaxed_in": "r²SCAN", "starting_structure": "a calculated one from the Materials Project"}, "ground_state": {"method": "r²SCAN", "program": "dft", "energy_above_hull_meV_per_atom": 0, "magnetic_order": "none"}, "notes_on_the_results": {"notes": ["The least direct gap is only 0.51 eV in r²SCAN, whose gaps are usually too narrow, so the electronic permittivity and the figures that grow with it may be too large. In our tests r²SCAN's ε∞ was 7% above measurement in GaAs, but 29% in Cu₂O, whose band edge has d states.", "Of the 64.6 that the ions add to the mean permittivity, 34.8 comes from the vibration at 36 cm⁻¹ (kinetic energy 67% Zr and 16% Se), 9.23 from that at 87 cm⁻¹ (35% Se, 34% Zr, 20% K and 11% Cu) and 7.01 from that at 53 cm⁻¹ (44% Cu, 39% Zr and 16% Se). The polar vibrations' mean frequency, weighted by what each adds and taken over inverse squares, is 44 cm⁻¹.", "The lowest optical vibration's kinetic energy is 67% Zr and 16% Se, and the highest one's 51% Zr, 37% Se and 12% Cu.", "The structure's symmetry forbids piezoelectricity."]}, "run_times": {"this_property": ["r²SCAN DFPT Γ-point phonons, permittivity and Born charges with their ground state (12 atoms, 144 k-points, further k-points of its own for the field's response): 8 s on one H100 GPU.", "r²SCAN DFPT Γ-point phonons with their ground state (12 atoms, 480 k-points): 3.0 min on 16 vCPUs (AMD EPYC).", "Together these used 47 vCPU-minutes and 8 s of an H100."]}}